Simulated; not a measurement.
{"formula": "ZnIn2SnSb4", "space_group": "I-42m", "property": "Seebeck coefficient against doping and temperature", "of": {"carriers": "holes"}, "method": {"name": "Boltzmann equation at a constant relaxation time, on HSE06's bands with spin–orbit coupling, as our own script fitted them to its levels and r²SCAN's", "program": "The DFT code and BoltzTraP2 26.3.1", "known_error": "In our tests on five undoped semimetals at 300 K, it had the wrong sign in two, and missed the measured coefficients by 8 to 79 μV/K, while it gave another, Fe₂VAl, a false gap of about 1 eV. In later tests with the DFT code on ScAs and WSi₂, whose bands overlap by over 1 eV, it had the right signs, and missed their small coefficients by up to 7 μV/K. In our tests on 16 doped crystals with gaps under 1 eV in r²SCAN, it missed 66 measured coefficients by 20 μV/K in the median, and nine in ten by under 70."}, "notes": ["BoltzTraP2 interpolated the bands from 149 k-points that symmetry leaves distinct, and misses further points near the edges by about 2 meV.", "The undoped values hang on the gap, and the coefficient above all on the assumption that electrons and holes have the same relaxation time. At 300 K they hold only for a perfect crystal, since a real one's defects can outnumber so few carriers.", "Each mass is that of one parabolic band with as many holes and the same conductivity or Seebeck coefficient. Those are of the holes alone, and count the undoped crystal's own among them.", "The values without an axis are for grains of all orientations side by side.", "While one sign of carrier conducts, the coefficient depends on how the relaxation time changes with energy, and not on its length. The second set of values has scattering in proportion to the density of states, which in doped crystals missed measurements by more, nearly always falling short, and sometimes had the wrong sign.", "Doping only moves the Fermi level in the static crystal's bands, which is crude at 10²¹ per cm³. Phonon drag and polarons are left out, and whether the crystal can be so doped or so heated isn't calculated.", "The remaining notes are on the crystal's structure and ground state.", "With spin–orbit coupling a gap in r²SCAN+rVV10 is usually too narrow, so it needn't be nearer the real one than the gap without."], "caution": "Some of these results are doubtful; see the notes after them.", "values": {"net_doping_per_cm3": [1e+18, 1e+19, 1e+20, 1e+21], "seebeck_coefficient_microvolt_per_K": {"300 K": [383, 197, 67, null], "600 K": [138, 283, 125, null], "900 K": [-76, 245, 172, null]}, "seebeck_coefficient_with_scattering_by_density_of_states_microvolt_per_K": {"300 K": [232, 144, 34, null], "600 K": [-232, -8, 69, null], "900 K": [-128, -174, 69, null]}, "seebeck_coefficient_by_axis_microvolt_per_K": {"a": {"300 K": [381, 196, 67, null], "600 K": [131, 282, 125, null], "900 K": [-88, 240, 172, null]}, "c": {"300 K": [387, 201, 66, null], "600 K": [151, 285, 124, null], "900 K": [-50, 255, 171, null]}}, "conductivity_over_relaxation_time_1e18_per_ohm_m_s": {"300 K": [0.091, 0.9, 8.1, null], "600 K": [0.16, 0.85, 7.8, null], "900 K": [0.66, 0.94, 7.4, null]}, "conductivity_over_relaxation_time_by_axis_1e18_per_ohm_m_s": {"a": {"300 K": [0.093, 0.91, 8.0, null], "600 K": [0.16, 0.85, 7.8, null], "900 K": [0.68, 0.95, 7.4, null]}, "c": {"300 K": [0.089, 0.89, 8.2, null], "600 K": [0.15, 0.85, 7.8, null], "900 K": [0.62, 0.93, 7.4, null]}}, "undoped_seebeck_coefficient_microvolt_per_K": {"300 K": -294, "600 K": -162, "900 K": -130}, "undoped_seebeck_coefficient_with_scattering_by_density_of_states_microvolt_per_K": {"300 K": -331, "600 K": -157, "900 K": -114}, "undoped_seebeck_coefficient_by_axis_microvolt_per_K": {"a": {"300 K": -295, "600 K": -166, "900 K": -141}, "c": {"300 K": -292, "600 K": -151, "900 K": -106}}, "undoped_conductivity_over_relaxation_time_1e18_per_ohm_m_s": {"300 K": 0.012, "600 K": 0.21, "900 K": 0.72}, "undoped_conductivity_over_relaxation_time_by_axis_1e18_per_ohm_m_s": {"a": {"300 K": 0.012, "600 K": 0.22, "900 K": 0.75}, "c": {"300 K": 0.011, "600 K": 0.2, "900 K": 0.67}}, "undoped_carriers_of_each_sign_per_cm3": {"300 K": 1.1e+16, "600 K": 3.3e+17, "900 K": 2e+18}, "fermi_level_below_the_valence_band_top_eV": {"300 K": [-0.05, 0.02, 0.16, null], "600 K": [-0.15, -0.03, 0.15, null], "900 K": [-0.22, -0.1, 0.11, null]}, "conductivity_mass_in_electron_masses": {"300 K": [0.31, 0.31, 0.35, null], "600 K": [0.33, 0.33, 0.36, null], "900 K": [0.36, 0.36, 0.38, null]}, "seebeck_mass_in_electron_masses": {"300 K": [0.43, 0.44, 0.49, null], "600 K": [0.47, 0.47, 0.51, null], "900 K": [0.5, 0.51, 0.54, null]}, "highest_power_factor_over_relaxation_time_1e10_W_per_m_K2_s": {"300 K": 4.0, "600 K": 12, "900 K": 26}, "doping_at_that_power_factor_per_cm3": {"300 K": 3e+19, "600 K": 1e+20, "900 K": 9e+20}, "seebeck_coefficient_at_that_power_factor_microvolt_per_K": {"300 K": 121, "600 K": 116, "900 K": 73}, "with_a_coefficient_of_at_least_100_microvolt_per_K": {"highest_power_factor_over_relaxation_time_1e10_W_per_m_K2_s": {"900 K": 25}, "doping_at_that_power_factor_per_cm3": {"900 K": 4e+20}, "seebeck_coefficient_at_that_power_factor_microvolt_per_K": {"900 K": 100}}, "gap_of_these_bands_eV": 0.22}, "structure": {"cell": {"a": 6.397, "c": 12.844}, "sites": [["Zn", "2a", 0, 0, 0], ["In", "4d", 0, 0.5, 0.25], ["Sn", "2b", 0, 0, 0.5], ["Sb", "8i", 0.2374, 0.2374, 0.12]], "relaxed_in": "r²SCAN+rVV10", "starting_structure": "a calculated one, made by putting other elements into a structure from the Materials Project or the Crystallography Open Database and relaxing it with the learned potential PET-OMat"}, "ground_state": {"method": "r²SCAN+rVV10", "program": "dft", "energy_above_hull_meV_per_atom": 5, "magnetic_order": "none"}, "notes_on_the_results": {"notes": ["The bands are r²SCAN's, corrected by a fit to HSE06's own levels at 47 k-points. Near the edges the fit misses a point that is left out of it by about 19 meV, on average.", "The bands have a gap of 0.22 eV, against a gap of 0.01 eV in r²SCAN with spin–orbit coupling.", "Within 0.3 eV of their top, the valence bands have maxima at Γ (one valley) and at Γ (one valley, 0.01 eV lower).", "The undoped crystal's own electrons and holes change the coefficient by 10 μV/K or more up to 10¹⁸ per cm³ at 600 K and up to 10¹⁹ at 900 K, and the second set's often at heavier doping and lower temperature too. Those values, of which some even have their sign reversed, hang on the gap, and on giving electrons and holes the same relaxation time.", "A null Seebeck coefficient at one doping is where the Fermi level would lie over 0.5 eV beyond the gap, which wasn't calculated.", "The highest power factor is sought among the dopings of 10¹⁷ to 10²¹ per cm³ that give the coefficient the carriers' own sign, and leave the Fermi level within 0.5 eV of the gap. At 900 K it is still rising at one of those limits. At 900 K its coefficient is under 100 μV/K in size, so the carriers' own conduction of heat would leave a poor thermoelectric.", "The remaining notes are on the crystal's structure and ground state.", "In r²SCAN+rVV10, a gap as narrow as this crystal's is often half the real one, or less."]}, "run_times": {"this_property": ["r²SCAN single point, 2 runs (8 atoms): 12 s (147 k-points) and 13 s (32 k-points) on 4 vCPUs (Intel Xeon).", "r²SCAN single point with band energies (8 atoms, 5×5×5 k-mesh, bands at 61 k-points): 10 s on 16 vCPUs (Intel Xeon).", "r²SCAN single point with band energies, 2 runs (8 atoms, 5×5×5 k-mesh, bands at 3 k-points): 6 to 8 s each on 4 vCPUs (AMD EPYC 9R45).", "r²SCAN+SOC single point with band energies, 4 runs (8 atoms, 75 k-points): from 17 s (bands at 20 k-points) to 40 s (bands at 87 k-points) on 16 vCPUs (AMD EPYC), summing to 2.0 min.", "r²SCAN+SOC single point with band energies (8 atoms, 75 k-points, bands at 5 k-points): 37 s on 4 vCPUs (AMD EPYC).", "Gaussian-process model of a hybrid's correction to the bands, 4 runs: 1 to 2 s each on 4 vCPUs, summing to 7 s.", "HSE06+SOC single point with band energies, 3 runs (8 atoms, 16 k-points, light settings): from 3.4 min (bands at 12 k-points) to 5.0 min (bands at 18 k-points) on 16 vCPUs (AMD EPYC), summing to 12 min.", "BoltzTraP2, band interpolation and Boltzmann transport (8 atoms, 10 bands, 149 irreducible k-points): 9 s on 4 vCPUs (Intel Xeon).", "BoltzTraP2, band interpolation and search for valleys (8 atoms, 10 bands, 149 irreducible k-points): 10 s on 4 vCPUs (Intel Xeon).", "Together these used 4.0 vCPU-hours."]}}